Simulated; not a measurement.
{"formula": "Zn2SeS", "space_group": "R3m", "property": "core-level binding energy in X-ray photoemission", "of": {"line": "S 2p3/2"}, "method": {"name": "HSE06 without the valence electrons' spin–orbit coupling, with a core electron taken out of one atom in a supercell of 48 atoms, and the valence electrons relaxed (ΔSCF)", "program": "dft", "known_error": "In our tests without moments, this calculation in HSE06 missed 25 measured lines of B to Ti by 0.45 eV on average, mostly on the low side."}, "notes": ["The hole leaves the supercell charged. The DFT code adds 0.35 eV for its periodic images, with the electrons' permittivity of 5.9 that it gives in r²SCAN.", "Counted from the valence band's top, an energy tells as much of that top as of the atom's charge, and a spectrum that is counted from the Fermi level would lie higher.", "The energies are the calculation's own, with no measured line to set their scale. In the supercell, the DFT code's search for a lower state of the electrons was off. Satellites, vibrations and surfaces are left out.", "The remaining notes are on the crystal's structure and ground state.", "The gap in r²SCAN is typically 20 to 30% too narrow, by our tests."], "structure": {"cell": {"a": 3.908, "c": 19.163}, "sites": [["Zn", "3a", 0, 0, 0], ["Zn", "3a", 0, 0, 0.4926], ["Se", "3a", 0, 0, 0.6207], ["S", "3a", 0, 0, 0.1216]], "relaxed_in": "r²SCAN", "starting_structure": "a calculated one from the Materials Project"}, "values": {"binding_energy_from_the_valence_band_top_eV": 160.78, "counted_from": "the valence band's top"}, "ground_state": {"method": "r²SCAN", "program": "dft", "energy_above_hull_meV_per_atom": 13, "magnetic_order": "none"}, "notes_on_the_results": {"notes": ["The same calculation in plain r²SCAN gives 163.22 eV. Part of that difference is the core's own, and alike in all of the element's crystals."]}, "run_times": {"this_property": ["HSE06 single point (4 atoms, 96 k-points): 16 s on 16 vCPUs (AMD EPYC).", "r²SCAN DFPT permittivity and Born charges with their ground state (4 atoms, 256 k-points, further k-points of its own for the field's response): 33 s on 4 vCPUs (AMD EPYC).", "pydefect, image-charge correction: 2 s on 4 vCPUs (AMD EPYC).", "HSE06 ΔSCF core-level binding energy from a ground state and a spin-polarised core-hole run (48 atoms, 8 k-points): 34 min on 32 vCPUs (AMD EPYC).", "r²SCAN single point (4 atoms, 96 k-points): 7 s on 4 vCPUs (AMD EPYC).", "r²SCAN ΔSCF core-level binding energy from a ground state and a spin-polarised core-hole run (48 atoms, 8 k-points): 1.9 min on 16 vCPUs (AMD EPYC).", "Together these used 19 vCPU-hours."]}}